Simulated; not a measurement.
{"formula": "BiAlTeO6", "space_group": "P-31c", "property": "Bader charges", "method": {"name": "r²SCAN, with Bader's analysis of the density", "program": "our DFT code", "known_error": "In our tests on over 100 crystals, our DFT code's and VASP's mean charges of an element differed by 0.01 e in the median, and by about 0.3 e at most, in perchlorates, where our DFT code's match a calculation with all the electrons."}, "notes": ["A Bader charge is not an oxidation state: in a salt it's usually smaller, and in an alloy it also counts how the atoms share the space.", "Our own script averages the atoms' charges, and gives any maximum of the density on a bond between two like atoms of a non-metal or metalloid to those atoms.", "The values leave out spin–orbit coupling.", "The remaining notes are on the crystal's structure and ground state.", "With spin–orbit coupling a gap in r²SCAN is usually too narrow, so it needn't be nearer the real one than the gap without."], "structure": {"cell": {"a": 5.078, "c": 10.037}, "sites": [["Bi", "2b", 0, 0, 0], ["Al", "2c", "1/3", "2/3", 0.25], ["Te", "2d", "2/3", "1/3", 0.25], ["O", "12i", 0.0024, 0.3749, 0.1447]], "relaxed_in": "r²SCAN", "starting_structure": "a calculated one from the Alexandria database"}, "values": {"mean_charges_e": {"Bi": 2.13, "Al": 2.59, "Te": 3.44, "O": -1.36}, "mean_basin_volumes_Å3": {"Bi": 17.8, "Al": 3.2, "Te": 8.4, "O": 13.8}}, "ground_state": {"method": "r²SCAN", "program": "our DFT code", "energy_above_hull_meV_per_atom": 0, "magnetic_order": "none"}, "notes_on_the_results": {"notes": ["The remaining notes are on the crystal's structure and ground state.", "Without spin–orbit coupling, a wide gap in r²SCAN of an oxide of Bi is typically within about 10% of the measured edge of absorption."]}, "run_times": {"this_property": ["Our DFT code, r²SCAN single point with Bader charges (18 atoms, 256 k-points): 21 s on 4 vCPUs (AMD EPYC)."]}}